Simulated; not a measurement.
{"formula": "Sc5CBi2Sb", "space_group": "P4/mmm", "property": "Bader charges", "method": {"name": "r²SCAN, with Bader's analysis of the density", "program": "our DFT code", "known_error": "In our tests on over 100 crystals, our DFT code's and VASP's mean charges of an element differed by 0.01 e in the median, and by about 0.3 e at most, in perchlorates, where our DFT code's match a calculation with all the electrons."}, "notes": ["Sites are numbered by element in the order of the structure's list, and are given only where an element's atoms differ by 0.05 e or more.", "A Bader charge is not an oxidation state: in a salt it's usually smaller, and in an alloy it also counts how the atoms share the space.", "Our own script averages the atoms' charges, and gives any maximum of the density on a bond between two like atoms of a non-metal or metalloid to those atoms.", "Electrons between the atoms, as in an electride, count as an atom's unless the density has a maximum there.", "The values leave out spin–orbit coupling."], "caution": "The crystal's structure or ground state is in some doubt; see the notes after the results.", "structure": {"cell": {"a": 4.42, "c": 10.502}, "sites": [["Sc", "1a", 0, 0, 0], ["Sc", "2e", 0, 0.5, 0.5], ["Sc", "2h", 0.5, 0.5, 0.2776], ["C", "1d", 0.5, 0.5, 0.5], ["Bi", "2g", 0, 0, 0.2875], ["Sb", "1c", 0.5, 0.5, 0]], "relaxed_in": "r²SCAN", "starting_structure": "a calculated one from the Alexandria database"}, "values": {"mean_charges_e": {"Sc": 1.52, "C": -2.3, "Bi": -1.77, "Sb": -1.77}, "charges_of_unlike_sites_e": {"Sc1": 1.57, "Sc2": 1.5, "Sc3": 1.52}, "mean_basin_volumes_Å3": {"Sc": 12.3, "C": 16.7, "Bi": 40.9, "Sb": 45.2}}, "ground_state": {"method": "r²SCAN", "program": "our DFT code", "energy_above_hull_meV_per_atom": 26, "magnetic_order": "ferromagnetic", "kind_of_order_is_decided_in_this_method": false}, "notes_on_the_results": {"notes": ["The remaining notes are on the crystal's structure and ground state.", "The magnetic order is undecided, since the lowest states are too close to rank with confidence. DFT often gives a metal weak moments that the real one lacks, so this one's may not be real."]}, "run_times": {"this_property": ["Our DFT code, r²SCAN single point with Bader charges (9 atoms, 432 k-points, spin-polarised): 2.2 min on 4 vCPUs (AMD EPYC)."]}}